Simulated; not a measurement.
{"formula": "CaCdCl4", "space_group": "P2/m", "property": "electric field gradients and quadrupole couplings", "method": {"name": "r²SCAN+rVV10", "program": "dft", "known_error": "In our tests on 74 crystals, 83 quadrupole couplings of various elements lay typically 10% from the measured ones, and within 25% four times in five, though small ones can be far off."}, "notes": ["The gradients are for atoms at rest. Vzz is the tensor's principal value of largest size. A coupling is the size of eQVzz/h, for the isotope's tabulated quadrupole moment Q (Stone, IAEA, INDC(NDS)-0833, 2021). A site's number counts its element's sites in the structure's order.", "The remaining notes are on the crystal's structure and ground state.", "The gap of a halide in r²SCAN+rVV10 is typically 25 to 35% too narrow, by our tests."], "caution": "Some of these results are doubtful; see the notes after them.", "structure": {"cell": {"a": 6.812, "b": 3.946, "c": 5.82, "beta": 89.8}, "sites": [["Ca", "1a", 0, 0, 0], ["Cd", "1e", 0.5, 0.5, 0], ["Cl", "2m", 0.3428, 0, 0.2439], ["Cl", "2n", 0.1753, 0.5, 0.7513]], "relaxed_in": "r²SCAN+rVV10", "starting_structure": "a calculated one from the Alexandria database"}, "values": {"sites": {"Ca": {"Vzz_1e21_V_per_m2": 1.13, "asymmetry": 0.28, "isotope": "43Ca", "quadrupole_coupling_size_MHz": 1.11, "highest_NQR_line_MHz": 0.237}, "Cd": {"Vzz_1e21_V_per_m2": 2.45, "asymmetry": 0.43}, "Cl1": {"Vzz_1e21_V_per_m2": -4.94, "asymmetry": 0.95, "Vzz_axis": "at 79° to its shortest bond (to Cd)", "isotope": "35Cl", "quadrupole_coupling_size_MHz": 9.77, "highest_NQR_line_MHz": 5.57}, "Cl2": {"Vzz_1e21_V_per_m2": 4.59, "asymmetry": 0.15, "Vzz_axis": "towards a neighbouring Cd", "isotope": "35Cl", "quadrupole_coupling_size_MHz": 9.06, "highest_NQR_line_MHz": 4.55}}}, "ground_state": {"method": "r²SCAN+rVV10", "program": "dft", "energy_above_hull_meV_per_atom": 29, "magnetic_order": "none"}, "notes_on_the_results": {"notes": ["By Löwdin's projections, Cl1's p orbital along the axis of Vzz holds 1.90 electrons, and the two across it 1.86 each on average; Cl2's p orbital along the axis of Vzz holds 1.84 electrons, and the two across it 1.87 each on average. These counts move charge from anions to cations, so they compare only between sites with like neighbours, and to about 0.03 electron. In our tests an imbalance of under 0.2 electron followed the gradient poorly.", "Where the asymmetry is near 1, Vzz's sign and axis say little.", "The remaining notes are on the crystal's structure and ground state.", "The crystal's relaxation moved far from the starting structure."]}, "run_times": {"this_property": ["r²SCAN+rVV10 single point with electric field gradients (6 atoms, 240 k-points): 12 s on 4 vCPUs (Intel Xeon).", "r²SCAN+rVV10 single point (6 atoms, 240 k-points): 14 s on 4 vCPUs (Intel Xeon).", "Together these used 1.7 vCPU-minutes."]}}